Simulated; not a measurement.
{"formula": "RbZn2(BO3)Br2", "space_group": "R32", "property": "dielectric response", "method": {"name": "r²SCAN perturbation theory, at 0 K", "program": "dft", "known_error": "In our tests against measurements, in r²SCAN, electronic permittivities of main-group and closed-shell compounds were typically 4% too high (65 crystals), and static ones under 20 were 4% off (85, mostly measured at room temperature)."}, "notes": ["The indices and the reflectance, at normal incidence, hold well below the gap and above the vibrations, and the polarisability is by Clausius and Mossotti's relation. A single permittivity is a mean over directions, and the single index and the reflectance follow from the mean electronic permittivity. The principal indices are listed lowest first, and the birefringence is their spread.", "Tensors have x along a and y in the plane of a and b, and a Born tensor is that of the atom at its site's listed position, with a row for each direction of the field.", "The listed frequencies are harmonic, at Γ and transverse, with each degenerate set given once. Stability away from Γ wasn't calculated.", "The static permittivity is for a cell that keeps its shape, so it leaves out any part from a piezoelectric strain.", "The remaining notes are on the crystal's structure and ground state.", "The gap in r²SCAN is typically 20 to 30% too narrow, by our tests."], "values": {"static_permittivity": 4.73, "electronic_permittivity": 2.55, "ionic_permittivity": 2.18, "refractive_index": 1.6, "principal_refractive_indices": [1.584, 1.584, 1.619], "birefringence": 0.036, "reflectance_below_the_gap": 0.053, "electronic_polarisability_Å3_per_formula_unit": 17.2, "static_permittivity_tensor": [[4.41, 0, 0], [0, 4.41, 0], [0, 0, 5.35]], "electronic_permittivity_tensor": [[2.51, 0, 0], [0, 2.51, 0], [0, 0, 2.62]], "born_charges_e": [{"site": "Rb", "mean": 1.16, "tensor": [[1.14, 0, 0], [0, 1.14, 0], [0, 0, 1.2]]}, {"site": "Zn", "mean": 2.04, "tensor": [[1.98, 0.01, 0], [-0.01, 1.98, 0], [0, 0, 2.17]]}, {"site": "B", "mean": 2.1, "tensor": [[2.94, 0, 0], [0, 2.94, 0], [0, 0, 0.41]]}, {"site": "O", "mean": -1.79, "tensor": [[-2.69, 0, 0], [0, -1.65, -0.34], [0, -0.41, -1.04]]}, {"site": "Br", "mean": -0.98, "tensor": [[-0.77, 0, 0], [0, -0.77, 0], [0, 0, -1.42]]}], "infrared_active_frequencies_cm-1": [32, 61, 79, 91, 164, 194, 199, 218, 390, 490, 691, 711, 1257], "permittivity_that_each_adds": [0.06, 0.0, 0.47, 0.53, 0.15, 0.05, 0.35, 0.04, 0.32, 0.02, 0.02, 0.02, 0.14], "other_optical_frequencies_cm-1": [112, 235, 967], "highest_polar_longitudinal_frequency_cm-1": 1310}, "structure": {"cell": {"a": 4.986, "c": 29.466}, "sites": [["Rb", "3a", 0, 0, 0], ["Zn", "6c", 0, 0, 0.1902], ["B", "3b", 0, 0, 0.5], ["O", "9e", 0.2759, 0, 0.5], ["Br", "6c", 0, 0, 0.2717]], "relaxed_in": "r²SCAN", "starting_structure": "a calculated one from the Open Quantum Materials Database"}, "ground_state": {"method": "r²SCAN", "program": "dft", "energy_above_hull_meV_per_atom": 0, "magnetic_order": "none"}, "notes_on_the_results": {"notes": ["Of the 2.18 that the ions add to the mean permittivity, 0.53 comes from the vibration at 91 cm⁻¹ (kinetic energy 61% Rb and 39% Br), 0.47 from that at 79 cm⁻¹ (78% Rb) and 0.35 from that at 199 cm⁻¹ (59% Zn and 37% Br). The polar vibrations' mean frequency, weighted by what each adds and taken over inverse squares, is 116 cm⁻¹. That leaves out those under 79 cm⁻¹, which together add only 0.07.", "The lowest optical vibration's kinetic energy is 36% Zn, 25% Br, 19% Rb and 17% O, and the highest one's 74% B and 26% O."]}, "run_times": {"this_property": ["r²SCAN DFPT Γ-point phonons, permittivity and Born charges with their ground state (9 atoms, 49 k-points, further k-points of its own for the field's response): 15 s on 16 vCPUs (AMD EPYC)."]}}